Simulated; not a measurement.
{"formula": "ZrRu4Si2", "space_group": "Pnma", "property": "electric field gradients and quadrupole couplings", "method": {"name": "r²SCAN", "program": "dft", "known_error": "In our tests on 74 crystals, 83 quadrupole couplings of various elements lay typically 10% from the measured ones, and within 25% four times in five, though small ones can be far off."}, "notes": ["The gradients are for atoms at rest. Vzz is the tensor's principal value of largest size. A coupling is the size of eQVzz/h, for the isotope's tabulated quadrupole moment Q (Stone, IAEA, INDC(NDS)-0833, 2021). A site's number counts its element's sites in the structure's order."], "caution": "Some of these results are doubtful; see the notes after them.", "values": {"sites": {"Zr": {"Vzz_1e21_V_per_m2": -6.73, "asymmetry": 0.56, "isotope": "91Zr", "quadrupole_coupling_size_MHz": 28.7, "highest_NQR_line_MHz": 8.15}, "Ru1": {"Vzz_1e21_V_per_m2": -3.41, "asymmetry": 0.24, "Vzz_axis": "at 13° to its shortest bond (to Si)", "isotope": "101Ru", "quadrupole_coupling_size_MHz": 38.0, "highest_NQR_line_MHz": 11.3}, "Ru2": {"Vzz_1e21_V_per_m2": 1.39, "asymmetry": 0.03, "Vzz_axis": "towards a neighbouring Si", "isotope": "101Ru", "quadrupole_coupling_size_MHz": 15.4, "highest_NQR_line_MHz": 4.63}, "Ru3": {"Vzz_1e21_V_per_m2": 4.11, "asymmetry": 0.61, "Vzz_axis": "at 67° to its shortest bond (to Si)", "isotope": "101Ru", "quadrupole_coupling_size_MHz": 45.7, "highest_NQR_line_MHz": 12.9}, "Ru4": {"Vzz_1e21_V_per_m2": -1.04, "asymmetry": 0.2, "Vzz_axis": "at 73° to its shortest bond (to Si)", "isotope": "101Ru", "quadrupole_coupling_size_MHz": 11.6, "highest_NQR_line_MHz": 3.45}, "Si1": {"Vzz_1e21_V_per_m2": -1.87, "asymmetry": 0.51}, "Si2": {"Vzz_1e21_V_per_m2": -1.16, "asymmetry": 0.39}}}, "structure": {"cell": {"a": 16.249, "b": 4.095, "c": 6.029}, "sites": [["Zr", "4c", 0.1398, 0.25, -0.0002], ["Ru", "4c", 0.0703, 0.25, 0.5116], ["Ru", "4c", 0.3145, 0.25, 0.7816], ["Ru", "4c", 0.3136, 0.25, 0.2104], ["Ru", "4c", 0.4634, 0.25, 0.6465], ["Si", "4c", 0.2154, 0.25, 0.4978], ["Si", "4c", 0.4596, 0.25, 0.2483]], "relaxed_in": "r²SCAN", "starting_structure": "a guess, made by putting other elements into another crystal's structure, and relaxing or resizing it with learned potentials"}, "ground_state": {"method": "r²SCAN", "program": "dft", "energy_above_hull_meV_per_atom": 0, "magnetic_order": "none"}, "notes_on_the_results": {"notes": ["By Löwdin's projections, Ru1's d orbitals hold 7.45 electrons, and dxy + dx²−y² − (dxz + dyz)/2 − dz² is −0.02, with z along the axis of Vzz; Ru2's d orbitals hold 7.43 electrons, and dxy + dx²−y² − (dxz + dyz)/2 − dz² is +0.08, with z along the axis of Vzz; Ru3's d orbitals hold 7.51 electrons, and dxy + dx²−y² − (dxz + dyz)/2 − dz² is 0.00, with z along the axis of Vzz. These counts move charge from anions to cations, so they compare only between sites with like neighbours, and to about 0.03 electron. A positive imbalance makes Vzz more positive, but uneven p orbitals, which aren't counted, often outweigh it.", "At Zr, Si1 and Si2, a coarser mesh of k-points may change the gradient by up to a quarter, or by 0.04 × 10²¹ V/m² where it is small.", "The remaining notes are on the crystal's structure and ground state.", "Learned potentials relaxed some other structures of this formula and put them higher, and DFT didn't calculate them, so one may still be lower."]}, "run_times": {"this_property": ["r²SCAN single point with electric field gradients, 2 runs (28 atoms): 28 s (140 k-points) and 30 s (294 k-points) on 16 vCPUs (Intel Xeon).", "r²SCAN single point (28 atoms, 216 k-points): 62 s on 16 vCPUs (Intel Xeon).", "Together these used 32 vCPU-minutes."]}}